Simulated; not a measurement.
{"formula": "SrMn2P2", "space_group": "I4/mmm", "property": "effective masses", "method": {"name": "r²SCAN without spin–orbit coupling or phonons, as the bare bands' conductivity masses, averaged over each edge's carriers at 300 K", "program": "The DFT code and BoltzTraP2 26.3.1", "known_error": "We have no test on magnets, whose masses depend strongly on the functional."}, "notes": ["A carrier's mass is the harmonic mean over directions.", "The distance to the next band is the least at one k-point, among the states within 0.1 eV of the edge.", "The moments are held in their order, which a real crystal may have lost at 300 K. Another order, even of nearly the same energy, can halve or double a heavy mass.", "Coordinates of k are in the reciprocal axes of the conventional cell.", "The remaining notes are on the crystal's structure and ground state.", "r²SCAN can choose the wrong magnetic order, or give one to a crystal that really has none."], "caution": "Some of these results are doubtful; see the notes after them.", "values": {"electron_mass_mₑ": 0.9, "electron_masses_by_direction_mₑ": {"in the ab plane": 1.2, "along c": 0.62}, "electron_density_of_states_mass_mₑ": 1.6, "effective_density_of_conduction_states_at_300_K_per_cm3": 5.2e+19, "conduction_bottom_at": "zone-boundary point k = (0.5, 0.5, 0)", "distance_to_the_next_conduction_band_of_its_spin_eV": 0.39, "hole_mass_mₑ": 1.1, "hole_masses_by_direction_mₑ": {"in the ab plane": 1.8, "along c": 0.59}, "hole_density_of_states_mass_mₑ": 2.2, "effective_density_of_valence_states_at_300_K_per_cm3": 8.3e+19, "valence_top_at": "near k = (0.05, 0.05, 0)", "distance_to_the_next_valence_band_of_its_spin_eV": 0.14}, "structure": {"cell": {"a": 3.967, "c": 12.556}, "sites": [["Sr", "2a", 0, 0, 0], ["Mn", "4d", 0, 0.5, 0.25], ["P", "4e", 0, 0, 0.3605]], "relaxed_in": "r²SCAN", "starting_structure": "a calculated one from the Open Quantum Materials Database"}, "ground_state": {"method": "r²SCAN", "program": "dft", "energy_above_hull_meV_per_atom": 0, "magnetic_order": "antiferromagnetic"}, "notes_on_the_results": {"notes": ["HSE06 puts the conduction bottom at zone-boundary point k = (0, 0, 1), so the electrons' masses may differ from these.", "The gap of these bands, 0.43 eV, is well under HSE06's, 1.08, but HSE06 can overstate the gaps of such compounds, so either may be the nearer.", "The real crystal may be a metal, without these band edges.", "The remaining notes are on the crystal's structure and ground state.", "Without a U, the gap in r²SCAN of a compound with moments on an open d shell can be several times too narrow."]}, "run_times": {"this_property": ["r²SCAN single point with band energies, 3 runs (5 atoms, 400 k-points, spin-polarised): from 9 s (bands at 1 k-point) to 15 s (bands at 62 k-points) on 4 vCPUs (AMD EPYC), summing to 39 s.", "r²SCAN single point with band energies, 4 runs (5 atoms, 400 k-points, spin-polarised): from 10 s (bands at 320 k-points) to 13 s (bands at 245 k-points) on 16 vCPUs (AMD EPYC), summing to 45 s.", "BoltzTraP2, band interpolation and Boltzmann transport (5 atoms, 10 bands, 539 irreducible k-points): 30 s on 4 vCPUs (AMD EPYC).", "Together these used 17 vCPU-minutes."]}}